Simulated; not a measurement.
{"formula": "Cs4BaCa3F12", "space_group": "Im-3m", "property": "Bader charges", "method": {"name": "r²SCAN, with Bader's analysis of the density", "program": "our DFT code", "known_error": "In our tests on over 100 crystals, our DFT code's and VASP's mean charges of an element differed by 0.01 e in the median, and by about 0.3 e at most, in perchlorates, where our DFT code's match a calculation with all the electrons."}, "notes": ["A Bader charge is not an oxidation state: in a salt it's usually smaller, and in an alloy it also counts how the atoms share the space.", "Our own script averages the atoms' charges, and gives any maximum of the density on a bond between two like atoms of a non-metal or metalloid to those atoms.", "The remaining notes are on the crystal's structure and ground state.", "The gap of a halide in r²SCAN is typically 25 to 35% too narrow, by our tests."], "values": {"mean_charges_e": {"Cs": 0.91, "Ba": 1.68, "Ca": 1.67, "F": -0.86}, "mean_basin_volumes_Å3": {"Cs": 35.0, "Ba": 22.6, "Ca": 11.7, "F": 17.1}}, "structure": {"cell": {"a": 9.308}, "sites": [["Cs", "8c", 0.25, 0.25, 0.25], ["Ba", "2a", 0, 0, 0], ["Ca", "6b", 0, 0.5, 0.5], ["F", "12d", 0.25, 0, 0.5], ["F", "12e", 0.2668, 0, 0]], "relaxed_in": "r²SCAN", "starting_structure": "a calculated one from the Alexandria database"}, "ground_state": {"method": "r²SCAN", "program": "our DFT code", "energy_above_hull_meV_per_atom": 38, "magnetic_order": "none"}, "run_times": {"this_property": ["Our DFT code, r²SCAN single point with Bader charges (20 atoms, 5×5×5 k-mesh): 24 s on 4 vCPUs (Intel Xeon)."]}}